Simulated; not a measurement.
{"formula": "InAl2Br8", "space_group": "C2/m", "property": "refractive index and optical absorption", "method": {"name": "r²SCAN+rVV10 by independent particles, moved to HSE06's gap, without excitons, local fields, phonons or spin–orbit coupling", "program": "dft", "known_error": "We have no test on magnets, and in our tests on 54 other crystals with direct gaps over 1.2 eV, it missed the refractive index measured below the gap by 3% on average."}, "notes": ["In a magnet one shift for all transitions is crude, and those within an ion's own shell, which colour many such crystals, are missing. Local fields would lower the index and the absorption most for light polarised perpendicular to its chains.", "Spin–orbit coupling, which is left out, may change the gap and this spectrum.", "The onsets share the error of HSE06's gap. We have no test on such magnets, and in our tests on 44 magnetic insulators of 3d metals HSE06 missed the measured gap by 0.7 eV on average.", "The remaining notes are on the crystal's structure and ground state.", "r²SCAN+rVV10 can choose the wrong magnetic order, or give one to a crystal that really has none."], "caution": "The crystal's structure or ground state is in some doubt; see the notes after the results.", "structure": {"cell": {"a": 13.689, "b": 8.071, "c": 6.524, "beta": 95.81}, "sites": [["In", "2a", 0, 0, 0], ["Al", "4i", 0.1852, 0, 0.634], ["Br", "4i", 0.1812, 0, 0.2759], ["Br", "4i", 0.3449, 0, 0.7641], ["Br", "8j", 0.0978, 0.2281, 0.7412]], "relaxed_in": "r²SCAN+rVV10", "starting_structure": "a calculated one from the Alexandria database"}, "values": {"refractive_index_at_long_wavelengths": 2.1, "electronic_permittivity": 4.43, "refractive_index_at_589_nm": 1.93, "refractive_index_at_589_nm_by_polarisation": {"along b": 1.88, "at 4° from a": 1.89, "nearly perpendicular to the ab plane": 2.01}, "birefringence_at_long_wavelengths": 0.344, "birefringence_at_589_nm": 0.135, "abbe_number": null, "onset_of_direct_absorption_at_1_per_μm_eV": 0.99, "onset_above_band_gap_eV": 0.08, "onset_of_direct_absorption_at_10_per_μm_eV": 0.99, "direct_absorption_at_589_nm_per_μm": 0, "efficiency_of_an_ideal_solar_cell_0.5_μm_thick_by_direct_absorption_percent": 6.9}, "ground_state": {"method": "r²SCAN+rVV10", "program": "dft", "energy_above_hull_meV_per_atom": 66, "magnetic_order": "antiferromagnetic"}, "notes_on_the_results": {"notes": ["Every transition is moved up by 0.48 eV, which makes the least direct gap 0.99 eV, as in HSE06. The band gap in HSE06 is 0.91 eV, and without phonons nothing is absorbed between the two.", "The transition across r²SCAN+rVV10's least direct gap is weak: its Kane energy 2|p|²/m is 0.20 eV, as a mean over polarisations. No transition at that point up to 3.0 eV higher has a mean Kane energy of 1 eV. But absorption is strong just above that gap, so the transition across the least direct gap doesn't describe the edge.", "Up to 8 eV, the mean ε₂, smoothed by 0.1 eV, has peaks of 4.7 at 1.0 eV, 0.97 at 3.1 eV, 1.7 at 4.2 eV and 1.7 at 4.9 eV.", "The mean index rises by 0.1385 from 656 to 486 nm, for an Abbe number of 6.7, which doesn't count, since the crystal absorbs at or near those wavelengths.", "The mean indices, the absorption, its onsets and the efficiency are from n and k averaged over the three principal polarisations, whose permittivities are the eigenvalues of the complex tensor. The electronic permittivity is the mean of those eigenvalues in the static limit, and so needn't be the mean index squared.", "Sunlight (AM1.5G) offers 52.1 mA/cm² above the band gap of 0.91 eV, of which a film 500 nm thick on a mirror, with no reflection at its front, absorbs 12.8 by direct transitions. With only the radiative loss of a perfect absorber with that gap, a film's efficiency would be 6.9%.", "At photon energies where a polarisation has a negative ε₁ and an ε₂ under 0.05, it reflects light and hardly absorbs it, so its k counts as zero in the absorption, the onsets and the efficiency.", "The remaining notes are on the crystal's structure and ground state.", "The crystal's relaxation moved far from the starting structure.", "In r²SCAN+rVV10, a gap as narrow as this crystal's is often half the real one, or less."]}, "run_times": {"this_property": ["HSE06 single point with band energies (22 atoms, 16 k-points, bands at 4 k-points, spin-polarised): 33 s on 32 vCPUs (Intel Xeon).", "r²SCAN+rVV10 single point with independent-particle optics (22 atoms, 120 k-points, 199 bands, k·p interpolation between the k-points, spin-polarised): 5.0 min on 16 vCPUs (Intel Xeon).", "r²SCAN+rVV10 single point with independent-particle optics (22 atoms, 120 k-points, 1 k-point for the optics, 36 empty bands, spin-polarised): 98 s on 16 vCPUs (Intel Xeon).", "Together these used 2.1 vCPU-hours."]}}